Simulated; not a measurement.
{"formula": "CaCu3V4O12", "space_group": "R-3", "property": "magnetocrystalline anisotropy and orbital moments", "method": {"name": "r²SCAN with spin–orbit coupling, by second variation with a local stand-in for r²SCAN's exchange–correlation kernel in the spins' response", "program": "dft", "known_error": "On 20 ferromagnetic metals in our tests, given their measured structures and orders, it had the measured easy direction for 15 and the anisotropy constant within a factor of two for 10, but another order can reverse its sign."}, "notes": ["The finest k-mesh has 1,728 points, with 113 empty bands and a smearing of 0.1 eV.", "In the calculated order, spins are opposed in all of the Cu–V2 pairs at 3.16 Å and in all of the Cu–V1 pairs at 3.16 Å. An element's sites are numbered as they come in the structure. The real crystal's pattern can be another.", "The remaining notes are on the crystal's structure and ground state.", "The measured crystal that matches it was made under high pressure, and may be only metastable at normal pressure.", "r²SCAN binds monovalent Cu in oxides too weakly against divalent Cu and the metal, by about 0.1 eV for each Cu atom in our test against measurement. So it makes Cu₂O unstable against CuO and Cu, though the real one is stable.", "r²SCAN+U can choose the wrong magnetic order, or give one to a crystal that really has none.", "With a U, an order of the d orbitals can distort a crystal far more than it really does."], "caution": "The crystal's structure or ground state is in some doubt; see the notes after the results.", "values": {"anisotropy_constant_MJ_per_m3": null}, "structure": {"cell": {"a": 10.324, "c": 6.3}, "sites": [["Ca", "3a", 0, 0, 0], ["Cu", "9e", 0.5, 0, 0], ["V", "3b", 0, 0, 0.5], ["V", "9d", 0.5, 0, 0.5], ["O", "18f", 0.0183, 0.1593, 0.6789], ["O", "18f", 0.0443, 0.2645, 0.074]], "relaxed_in": "r²SCAN+U (U = 1 eV on V)", "starting_structure": "a measured one from the Crystallography Open Database"}, "ground_state": {"method": "r²SCAN+U", "program": "dft", "energy_above_hull_meV_per_atom": 14, "magnetic_order": "ferrimagnetic"}, "notes_on_the_results": {"notes": ["None of the figures below is given as a value, since it is an oxide or a halide that comes out as a metal, which is often false and then spoils the anisotropy.", "Spin–orbit coupling is added to the collinear state by second variation. In r²SCAN the spin moments within atomic spheres are Cu −0.50, V2 0.71, V1 0.65, O2 −0.10, O1 −0.09 μB. This calculation leaves out the U, so its moments and gap differ from the ground state's. The net spin moment gives μ₀M = 0.06 T. The magnetic atoms are taken to be those of Cu, V2 and V1.", "The easiest direction comes out as [−0.11 −0.05 1]. Spins along [0.40 1 0.09] cost 0.0025 meV per magnetic atom more, and along [1 0.12 0.23], the hardest, 0.0034. The barrier between the first two is K = 0.0143 MJ/m³, to within about 0.0021 from the k-points and their smearing.", "Orbital moments within atomic spheres, in second variation, with the spins along [−0.11 −0.05 1] and then along [0.40 1 0.09], and positive where parallel to the atom's spin: Cu 0.034 and 0.035; V2 −0.020 and −0.020; V1 −0.026 and −0.017 μB.", "The remaining notes are on the crystal's structure and ground state.", "The crystal's relaxation began in space group Im-3 with 20 atoms in the primitive cell, and didn't keep that symmetry.", "The crystal comes out as a metal with its U, which suits insulators: a U favours moments, and an order of charges or orbitals that would open a gap can be missed."]}, "run_times": {"this_property": ["r²SCAN single point with force-theorem magnetic anisotropy, 2 runs (20 atoms, 6×6×6 k-mesh, spin-polarised): 2.1 min and 5.1 min (12×12×12 k-mesh for the non-self-consistent bands) on 16 vCPUs (AMD EPYC).", "pymatgen, Ewald sums of magnetic dipoles: 1 s on 4 vCPUs (AMD EPYC).", "Together these used 1.9 vCPU-hours."]}}